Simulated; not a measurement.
{"formula": "Sr2GaTiS5", "space_group": "Cmc2_1", "property": "relaxed structure and formation energy", "method": {"name": "r²SCAN", "program": "dft", "known_error": "On compounds other than oxides and halides in our tests, it missed measured formation enthalpies by 0.06 eV per atom and volumes by 1.6% on average. Its competing phases and elements may have used any of our builds. Put on one zero, their energies agreed within 0.13 meV per atom in nine of ten, but about one magnetic run in fifty ended in another state."}, "notes": ["A learned potential took the relaxation's first steps, and DFT finished it. No distortion of lower symmetry was looked for, except any that an order of spins or orbitals brings, so the crystal may be unstable against one.", "The hull is built from a list of measured and predicted phases of these elements, in the same method. Most of those were relaxed by a learned potential and then loosely by DFT, which in a few left the potential's cell as it was.", "In our tests the cohesive energies of 22 transition metals missed by 0.4 eV per atom on average, and a compound carries its elements' errors in proportion.", "A label such as Sr1 counts that element's sites, in the structure's order.", "Our list of phases has no other structure of this formula, so none was compared.", "r²SCAN can choose the wrong magnetic order, or give one to a crystal that really has none."], "caution": "Some of these results are doubtful; see the notes after them.", "values": {"formation_energy_eV_per_atom": -1.771, "energy_above_hull_meV_per_atom": 42, "cohesive_energy_eV_per_atom": 4.65, "band_gap_eV": 0.67, "gap_is_direct": false, "least_direct_gap_eV": 0.69, "density_g_per_cm3": 3.74, "volume_Å3_per_atom": 22.38, "magnetic_order": "antiferromagnetic", "kind_of_order_is_decided_in_this_method": true, "net_moment_μB_per_formula_unit": 0.0, "dimensions_of_bonding": 3, "is_polar": true, "nearest_neighbours_Å": {"Ga–S": 2.22, "Ti–S": 2.35, "Sr–S": 2.99}, "neighbours": {"Sr1": "8 S at 2.99 to 3.45 Å", "Sr2": "8 S at 3.00 to 3.52 Å", "Ga": "4 S (1 at 2.22 and 3 at 2.32 Å) [GaS₄, with angles of 101, 103, 112 and 117°]", "Ti": "6 S at 2.35 to 2.76 Å [TiS₆ octahedron, uneven bonds, angles 81 to 101°]", "S1": "2 Ga at 2.32 Å (112° apart), 1 Ti at 2.76 Å and 2 Sr at 3.45 and 3.52 Å", "S2": "2 Ti at 2.50 Å (101° apart) and 3 Sr at 3.00 Å", "S3": "1 Ga at 2.32 Å, 2 Ti at 2.64 Å and 3 Sr (1 at 3.16 and 2 at 3.26 Å)", "S4": "1 Ti at 2.35 Å and 4 Sr (2 at 2.99 and 2 at 3.05 Å)", "S5": "1 Ga at 2.22 Å and 4 Sr (2 at 3.01 and 2 at 3.04 Å)"}, "shortest_distances_of_other_pairs_Å": {"Ga–Ti": 3.42, "Sr–Ga": 3.74, "Sr–Ti": 3.74, "Sr–Sr": 3.86, "Ga–Ga": 3.86, "Ti–Ti": 3.86}, "lowest_mixture_of_other_formulas": [{"formula": "SrGa2S4", "space_group": "Fddd", "share_of_atoms": 0.389, "formation_energy_eV_per_atom": -1.379, "structure_is_from": "the Materials Project"}, {"formula": "SrS", "space_group": "Fm-3m", "share_of_atoms": 0.333, "formation_energy_eV_per_atom": -2.464, "structure_is_from": "the Materials Project"}, {"formula": "Ti2S3", "space_group": "Cc", "share_of_atoms": 0.278, "formation_energy_eV_per_atom": -1.641, "structure_is_by_analogy": true}], "energy_above_that_mixture_meV_per_atom": 42}, "structure": {"cell": {"a": 3.86, "b": 17.208, "c": 12.13}, "sites": [["Sr", "4a", 0, 0.1195, 0], ["Sr", "4a", 0, 0.1333, 0.3757], ["Ga", "4a", 0, 0.4387, 0.2493], ["Ti", "4a", 0, 0.2136, 0.6626], ["S", "4a", 0, 0.0539, 0.6434], ["S", "4a", 0, 0.2921, 0.0325], ["S", "4a", 0, 0.3106, 0.3075], ["S", "4a", 0, 0.3495, 0.6829], ["S", "4a", 0, 0.5013, 0.4089]], "relaxed_in": "r²SCAN", "before_relaxation": {"source": "a calculated one from the Alexandria database", "space_group": "Cmc2_1", "cell": {"a": 3.827, "b": 17.356, "c": 12.249}, "sites": [["Sr", "4a", 0, 0.1198, 0], ["Sr", "4a", 0, 0.132, 0.3711], ["Ga", "4a", 0, 0.4382, 0.2467], ["Ti", "4a", 0, 0.2138, 0.658], ["S", "4a", 0, 0.0552, 0.6388], ["S", "4a", 0, 0.2917, 0.0278], ["S", "4a", 0, 0.309, 0.3018], ["S", "4a", 0, 0.35, 0.6811], ["S", "4a", 0, 0.5, 0.4068]]}}, "notes_on_the_results": {"notes": ["Through its 8 S, Sr1 shares faces with 3 Sr, edges with 3 Sr, 2 Ga and 3 Ti, and corners with 4 Sr, 2 Ga and 3 Ti. Through its 8 S, Sr2 shares faces with 3 Sr and 1 Ti, edges with 3 Sr and 2 Ti, and corners with 4 Sr, 5 Ga and 2 Ti. Through its 4 S, Ga shares edges with 2 Sr and 2 Ti, and corners with 7 Sr and 2 Ga (Ga–S–Ga 112°). Through its 6 S, Ti shares a face with 1 Sr, edges with 5 Sr, 2 Ga and 2 Ti, and corners with 5 Sr.", "The formation energy is relative to fcc Sr (ferromagnetic in r²SCAN, unlike the real metal; the moments lower that metal by about 8 meV per Sr atom), α-Ga, ω-Ti (lower in r²SCAN than its usual form) and orthorhombic S₈.", "The band gap is indirect, from a point near k = (0.37, 0.03, 0.02) to a point near k = (0.46, 1, 0.5). The least direct gap lies at a point near k = (0.39, 0.94, 0.46). Here k is in the reciprocal axes of the conventional cell.", "Without a U, the gap in r²SCAN of a compound with moments on an open d shell can be several times too narrow."]}, "run_times": {"relaxation_and_ground_state": ["The learned potential PET-MAD, first guess at the structure, which DFT may not use (18 atoms): 13 s on 4 vCPUs (AMD EPYC).", "r²SCAN single point, 2 runs (18 atoms): 23 s (81 k-points, light settings) and 44 s (24 k-points, spin-polarised) on 4 vCPUs (AMD EPYC).", "r²SCAN single point, 14 runs (spin-polarised): from 17 s (18 atoms, 80 k-points, light settings) to 66 s (36 atoms, 72 k-points) on 16 vCPUs (AMD EPYC), summing to 7.5 min.", "r²SCAN relaxation, 2 runs (spin-polarised): 53 s (36 atoms, 24 k-points, 7 steps) and 56 s (18 atoms, 81 k-points, 8 steps) on 16 vCPUs (AMD EPYC).", "r²SCAN single point with band energies, 2 runs (18 atoms, 144 k-points, spin-polarised): 64 s (bands at 52 k-points) and 76 s (bands at 141 k-points) on 16 vCPUs (AMD EPYC).", "Together these used 3.2 vCPU-hours."]}}